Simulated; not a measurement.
{"formula": "Ca2LaMoO6", "space_group": "P-1", "property": "magnetic ground state among collinear orders", "method": {"name": "r²SCAN+U (U = 2.7 eV on Mo)", "program": "dft", "known_error": "On oxides and halides with a U in our tests, it told rightly whether a magnet has a net moment or is an antiferromagnet in 158 of 184, missed measured ordered moments by 0.3 μB on average, and gave an order to 10 of 11 that really have none. Its competing phases and elements may have used any of our builds. Put on one zero, their energies agreed within 0.13 meV per atom in nine of ten, but about one magnetic run in fifty ended in another state."}, "notes": ["The moments are spins alone, and a site's is that within a sphere whose radius is about 0.4 of its atom's shortest bond. That holds only a third to three quarters of a 4d or 5d ion's spin.", "The gap in r²SCAN+U may be too narrow, but a U on Mo or W can also open a gap in a crystal that is really a metal.", "A U can give moments to a compound with one d electron that really has none, as it does the metal SrVO₃, and VO₂, whose ions really pair."], "caution": "Some of these results are doubtful; see the notes after them.", "values": {"magnetic_order": "antiferromagnetic", "kind_of_order_is_decided_in_this_method": true, "net_moment_μB_per_formula_unit": 0.0, "site_moments_μB": {"Mo": [0.53, -0.53]}, "list_of_orders": [{"order": "the ground state's order (spins opposed in half of the Mo–Mo pairs at 5.60 Å, all at 5.65 Å, all at 6.35 Å and none at 6.39 Å)", "energy_meV_per_magnetic_atom": -0.6}, {"order": "spins opposed in none of the Mo–Mo pairs at 5.60 Å, none at 5.65 Å, all at 6.35 Å and all at 6.39 Å", "energy_meV_per_magnetic_atom": -0.6}, {"order": "spins opposed in half of the Mo–Mo pairs at 5.60 Å, all at 5.65 Å, none at 6.35 Å and all at 6.39 Å", "energy_meV_per_magnetic_atom": -0.3}, {"order": "spins opposed in half of the Mo–Mo pairs at 5.60 Å, all at 5.65 Å, none at 6.35 Å and none at 6.39 Å", "energy_meV_per_magnetic_atom": -0.1}, {"order": "parallel spins", "energy_meV_per_magnetic_atom": 0}, {"order": "spins opposed in all of the Mo–Mo pairs at 5.60 Å, none at 5.65 Å, none at 6.35 Å and all at 6.39 Å", "energy_meV_per_magnetic_atom": 0.5}]}, "structure": {"cell": {"a": 5.597, "b": 5.608, "c": 6.354, "alpha": 90.33, "beta": 115.72, "gamma": 119.41}, "sites": [["Ca", "2i", 0.4031, 0.1967, 0.6074], ["La", "1a", 0, 0, 0], ["Mo", "1g", 0, 0.5, 0.5], ["O", "2i", 0.0684, 0.2339, 0.6974], ["O", "2i", 0.1265, 0.3834, 0.3039], ["O", "2i", 0.4603, 0.8278, 0.7032]], "relaxed_in": "r²SCAN+U (U = 2.7 eV on Mo)", "starting_structure": "a calculated one from the Alexandria database"}, "ground_state": {"method": "r²SCAN+U", "program": "dft", "energy_above_hull_meV_per_atom": 96}, "notes_on_the_results": {"notes": ["By their coarse meshes of k-points, the list's energies can be several meV off.", "Spins are opposed in half of the Mo–Mo pairs at 5.60 Å and in all at 5.65 Å. The spins form alternating (1 0 −1) layers, 4.7 Å apart.", "This is the lowest state found from nine collinear starts. The list's distances and energies, per Mo, are from rougher runs with fewer k-points, on the structure relaxed from parallel spins. With the full k-points, and relaxed only where that promised a gain, this state lies 0.6 meV per Mo below parallel spins. Relaxing this order promised next to no gain, so its structure is the one to which the parallel start relaxed. The list leaves out further states, from +0.2 up.", "The electrons with a U may settle in several states, and this is the lowest that a search found in this cell."]}}